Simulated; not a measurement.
{"material": "amorphous Al₀.₅Ti₀.₅O₁.₂₇N₀.₃₂ on GaN", "family": "amorphous insulators on GaN and silicon carbide", "design": {"channel": "GaN", "host": "Ti", "guest": "Al", "share": 0.5, "nitrogen": 0.2}, "what": "one periodic stack of amorphous Al₀.₅Ti₀.₅O₁.₂₇N₀.₃₂ and GaN(0001), with two interfaces", "formula": "Al23Ga120Ti23H18N137O64", "method": "Quenched from the melt with the learned potential PET-MAD, and partly relaxed in r²SCAN with the channel's inner planes held. The barriers use this stack's line-up, HSE06 edges for the channel, and dielectric-dependent PBE0 edges for the vibrating glass. The channel is two mirrored halves, whose backs are capped with hydrogen and face each other across a gap.", "check_against_measurements": {"summary": "Barriers for holes were compared with 18 photoemission values from three groups, mostly of simple oxides on GaN. A change of insulator within one group's values was 0.63 eV off, against 1.03 eV for predicting no change, but among the metal oxides alone it was hardly better than predicting no change. Barriers for electrons failed the same check (1.6 eV off, no better than no change), and oxynitrides, the interface's own dipole and the other properties are unchecked.", "properties": {"barrier for holes": {"bar": "missed, with an error in a change of 0.63 eV, where 0.5 was allowed and predicting no change gives 1.03", "least_change_taken_as_resolved": "0.65 eV"}}, "failed": {"barrier for electrons": "an error in a change of 1.63 eV, against a bar of 0.50 and 1.60 for predicting no change"}}, "known_limit": "Against 12 measured cases on GaN and SiC, ten of this method's conduction edges were within about 0.8 eV, as often high as low. MgO's was about 3 eV too low, and that of an oxide of Al and Ti 1.5 eV too high. So a change in the barrier for electrons between insulators was no better than predicting none.", "caveats": ["By our own rule, a cell is partly crystallised if its cations' strongest Bragg peak is over half a perfect crystal's. Glassy ones have 0.15 to 0.4 of it, and some lie between.", "The hybrid's gaps of these glasses can miss those of real films by about 2 eV either way. Silica's is 9.9 eV against a measured 8.9 (Afanas'ev and Stesmans, 2000), and MgO's barriers on GaN are 2.3 eV for holes and 0.1 for electrons, against a measured 1.2 and 2.8 (Supardan and colleagues, 2019)."], "why_null": "On GaN, this method put the conduction edge about 3 eV too low for MgO, and 1.5 eV too high for an oxide of Al and Ti, so it gives no barrier for electrons for insulators like those.", "against_photoemission": "This very pair wasn't compared. In the check's Al₀.₆₄Ti₀.₃₆O₁.₆₈ on GaN, the insulator's conduction edge over the channel's valence edge is 1.55 eV above one group's measured value, and the barrier for holes is 0.66 eV above one group's measured value. Nitrogen moves the valence edge, and this design may miss by another amount.", "quench_ps": 13.8, "partly_crystallised": false, "strongest_bragg_peak_of_the_cations": 0.21, "barriers_ev": {"electrons": null, "holes": 0.001}, "r2scan_gap_at_one_k_point_ev": 1.404, "largest_force_left_ev_angstrom": 0.112, "structure_from_learned_potential": {"lattice_angstrom": [[9.567, 5.524, 0.0], [-9.567, 5.524, 0.0], [0.0, 0.0, 45.964]], "sites_fractional": [["Ga", 0.0068, 0.5052, 0.6115], ["Ga", 0.1726, 0.8382, 0.6122], ["Ga", 0.0021, 0.9995, 0.609], ["Ga", 0.1661, 0.3306, 0.6098], ["Ga", 0.3383, 0.6645, 0.6111], ["Ga", 0.3455, 0.1765, 0.612], ["Ga", 0.5076, 0.5015, 0.6075], ["Ga", 0.67, 0.8364, 0.6138], ["Ga", 0.4957, 0.9965, 0.6091], ["Ga", 0.6743, 0.3354, 0.608], ["Ga", 0.8411, 0.6704, 0.611], ["Ga", 0.8284, 0.1616, 0.6077], ["N", 0.1747, 0.6716, 0.5971], ["N", 0.3343, 0.0051, 0.5972], ["N", 0.1728, 0.1679, 0.5973], ["N", 0.3342, 0.4963, 0.5961], ["N", 0.5019, 0.8316, 0.5969], ["N", 0.5092, 0.3367, 0.5949], ["N", 0.6752, 0.6736, 0.5969], ["N", 0.8334, 0.9967, 0.5955], ["N", 0.663, 0.1618, 0.5954], ["N", 0.8422, 0.506, 0.5962], ["N", 0.0072, 0.836, 0.5964], ["N", 0.9981, 0.3334, 0.597], ["Ga", 0.1681, 0.6679, 0.5545], ["Ga", 0.3327, 0.0005, 0.5543], ["Ga", 0.168, 0.1669, 0.5543], ["Ga", 0.3331, 0.4998, 0.5537], ["Ga", 0.5006, 0.8326, 0.5544], ["Ga", 0.5007, 0.3332, 0.5531], ["Ga", 0.669, 0.669, 0.5544], ["Ga", 0.8325, 0.9982, 0.5536], ["Ga", 0.6657, 0.1656, 0.5531], ["Ga", 0.8352, 0.5018, 0.5539], ["Ga", 0.0012, 0.8334, 0.5541], ["Ga", 0.9998, 0.334, 0.554], ["N", 0.0, 0.5, 0.54], ["N", 0.1667, 0.8333, 0.54], ["N", 0.0, 0.0, 0.54], ["N", 0.1667, 0.3333, 0.54], ["N", 0.3333, 0.6667, 0.54], ["N", 0.3333, 0.1667, 0.54], ["N", 0.5, 0.5, 0.54], ["N", 0.6667, 0.8333, 0.54], ["N", 0.5, 0.0, 0.54], ["N", 0.6667, 0.3333, 0.54], ["N", 0.8333, 0.6667, 0.54], ["N", 0.8333, 0.1667, 0.54], ["Ga", 0.0, 0.5, 0.4974], ["Ga", 0.1667, 0.8333, 0.4974], ["Ga", 0.0, 0.0, 0.4974], ["Ga", 0.1667, 0.3333, 0.4974], ["Ga", 0.3333, 0.6667, 0.4974], ["Ga", 0.3333, 0.1667, 0.4974], ["Ga", 0.5, 0.5, 0.4974], ["Ga", 0.6667, 0.8333, 0.4974], ["Ga", 0.5, 0.0, 0.4974], ["Ga", 0.6667, 0.3333, 0.4974], ["Ga", 0.8333, 0.6667, 0.4974], ["Ga", 0.8333, 0.1667, 0.4974], ["N", 0.1667, 0.6667, 0.4835], ["N", 0.3333, 1.0, 0.4835], ["N", 0.1667, 0.1667, 0.4835], ["N", 0.3333, 0.5, 0.4835], ["N", 0.5, 0.8333, 0.4835], ["N", 0.5, 0.3333, 0.4835], ["N", 0.6667, 0.6667, 0.4835], ["N", 0.8333, 1.0, 0.4835], ["N", 0.6667, 0.1667, 0.4835], ["N", 0.8333, 0.5, 0.4835], ["N", 0.0, 0.8333, 0.4835], ["N", 1.0, 0.3333, 0.4835], ["Ga", 0.1667, 0.6667, 0.4409], ["Ga", 0.3333, 1.0, 0.4409], ["Ga", 0.1667, 0.1667, 0.4409], ["Ga", 0.3333, 0.5, 0.4409], ["Ga", 0.5, 0.8333, 0.4409], ["Ga", 0.5, 0.3333, 0.4409], ["Ga", 0.6667, 0.6667, 0.4409], ["Ga", 0.8333, 1.0, 0.4409], ["Ga", 0.6667, 0.1667, 0.4409], ["Ga", 0.8333, 0.5, 0.4409], ["Ga", 0.0, 0.8333, 0.4409], ["Ga", 1.0, 0.3333, 0.4409], ["N", 0.0, 0.5, 0.427], ["N", 0.1667, 0.8333, 0.427], ["N", 0.0, 0.0, 0.427], ["N", 0.1667, 0.3333, 0.427], ["N", 0.3333, 0.6667, 0.427], ["N", 0.3333, 0.1667, 0.427], ["N", 0.5, 0.5, 0.427], ["N", 0.6667, 0.8333, 0.427], ["N", 0.5, 0.0, 0.427], ["N", 0.6667, 0.3333, 0.427], ["N", 0.8333, 0.6667, 0.427], ["N", 0.8333, 0.1667, 0.427], ["Ga", 0.0, 0.5, 0.3844], ["Ga", 0.1667, 0.8333, 0.3844], ["Ga", 0.0, 0.0, 0.3844], ["Ga", 0.1667, 0.3333, 0.3844], ["Ga", 0.3333, 0.6667, 0.3844], ["Ga", 0.3333, 0.1667, 0.3844], ["Ga", 0.5, 0.5, 0.3844], ["Ga", 0.6667, 0.8333, 0.3844], ["Ga", 0.5, 0.0, 0.3844], ["Ga", 0.6667, 0.3333, 0.3844], ["Ga", 0.8333, 0.6667, 0.3844], ["Ga", 0.8333, 0.1667, 0.3844], ["N", 0.1667, 0.6667, 0.3705], ["N", 0.3333, 1.0, 0.3705], ["N", 0.1667, 0.1667, 0.3705], ["N", 0.3333, 0.5, 0.3705], ["N", 0.5, 0.8333, 0.3705], ["N", 0.5, 0.3333, 0.3705], ["N", 0.6667, 0.6667, 0.3705], ["N", 0.8333, 1.0, 0.3705], ["N", 0.6667, 0.1667, 0.3705], ["N", 0.8333, 0.5, 0.3705], ["N", 0.0, 0.8333, 0.3705], ["N", 1.0, 0.3333, 0.3705], ["H", 0.3333, 1.0, 0.3483], ["H", 0.1667, 0.1667, 0.3483], ["H", 0.3333, 0.5, 0.3483], ["H", 0.5, 0.8333, 0.3483], ["H", 0.6667, 0.6667, 0.3483], ["H", 0.6667, 0.1667, 0.3483], ["H", 0.8333, 0.5, 0.3483], ["H", 0.0, 0.8333, 0.3483], ["H", 1.0, 0.3333, 0.3483], ["Ga", 0.9935, 0.4969, 0.0015], ["Ga", 0.1631, 0.8333, 0.9986], ["Ga", 0.9954, 0.0006, 0.0069], ["Ga", 0.1617, 0.3361, 0.9989], ["Ga", 0.3308, 0.6678, 0.0006], ["Ga", 0.327, 0.1689, 0.9989], ["Ga", 0.4927, 0.4996, 0.0003], ["Ga", 0.6655, 0.8295, 0.9976], ["Ga", 0.498, 0.9989, 0.0021], ["Ga", 0.6583, 0.3343, 0.0018], ["Ga", 0.8269, 0.6625, 0.9987], ["Ga", 0.8276, 0.1668, 0.0013], ["N", 0.1614, 0.6669, 0.0132], ["N", 0.3287, 0.0009, 0.0125], ["N", 0.1608, 0.1688, 0.0142], ["N", 0.3274, 0.4993, 0.0147], ["N", 0.5002, 0.831, 0.0142], ["N", 0.4892, 0.3318, 0.0149], ["N", 0.6633, 0.6651, 0.0135], ["N", 0.8278, 0.9994, 0.0144], ["N", 0.6635, 0.1697, 0.0147], ["N", 0.8288, 0.5004, 0.0146], ["N", 0.9951, 0.8318, 0.0132], ["N", 0.9944, 0.3315, 0.0146], ["Ga", 0.1665, 0.6667, 0.0563], ["Ga", 0.3326, 0.0005, 0.056], ["Ga", 0.1678, 0.1689, 0.0571], ["Ga", 0.3329, 0.4999, 0.0566], ["Ga", 0.5005, 0.8324, 0.0565], ["Ga", 0.4983, 0.3334, 0.0569], ["Ga", 0.6662, 0.6666, 0.0561], ["Ga", 0.8308, 0.9995, 0.0574], ["Ga", 0.6666, 0.1675, 0.057], ["Ga", 0.8327, 0.5002, 0.0568], ["Ga", 0.9993, 0.8313, 0.0569], ["Ga", 0.9999, 0.3331, 0.0568], ["N", 0.0, 0.5, 0.0704], ["N", 0.1667, 0.8333, 0.0704], ["N", 0.0, 0.0, 0.0704], ["N", 0.1667, 0.3333, 0.0704], ["N", 0.3333, 0.6667, 0.0704], ["N", 0.3333, 0.1667, 0.0704], ["N", 0.5, 0.5, 0.0704], ["N", 0.6667, 0.8333, 0.0704], ["N", 0.5, 0.0, 0.0704], ["N", 0.6667, 0.3333, 0.0704], ["N", 0.8333, 0.6667, 0.0704], ["N", 0.8333, 0.1667, 0.0704], ["Ga", 0.0, 0.5, 0.113], ["Ga", 0.1667, 0.8333, 0.113], ["Ga", 0.0, 0.0, 0.113], ["Ga", 0.1667, 0.3333, 0.113], ["Ga", 0.3333, 0.6667, 0.113], ["Ga", 0.3333, 0.1667, 0.113], ["Ga", 0.5, 0.5, 0.113], ["Ga", 0.6667, 0.8333, 0.113], ["Ga", 0.5, 0.0, 0.113], ["Ga", 0.6667, 0.3333, 0.113], ["Ga", 0.8333, 0.6667, 0.113], ["Ga", 0.8333, 0.1667, 0.113], ["N", 0.1667, 0.6667, 0.1269], ["N", 0.3333, 1.0, 0.1269], ["N", 0.1667, 0.1667, 0.1269], ["N", 0.3333, 0.5, 0.1269], ["N", 0.5, 0.8333, 0.1269], ["N", 0.5, 0.3333, 0.1269], ["N", 0.6667, 0.6667, 0.1269], ["N", 0.8333, 1.0, 0.1269], ["N", 0.6667, 0.1667, 0.1269], ["N", 0.8333, 0.5, 0.1269], ["N", 0.0, 0.8333, 0.1269], ["N", 1.0, 0.3333, 0.1269], ["Ga", 0.1667, 0.6667, 0.1695], ["Ga", 0.3333, 1.0, 0.1695], ["Ga", 0.1667, 0.1667, 0.1695], ["Ga", 0.3333, 0.5, 0.1695], ["Ga", 0.5, 0.8333, 0.1695], ["Ga", 0.5, 0.3333, 0.1695], ["Ga", 0.6667, 0.6667, 0.1695], ["Ga", 0.8333, 1.0, 0.1695], ["Ga", 0.6667, 0.1667, 0.1695], ["Ga", 0.8333, 0.5, 0.1695], ["Ga", 0.0, 0.8333, 0.1695], ["Ga", 1.0, 0.3333, 0.1695], ["N", 0.0, 0.5, 0.1834], ["N", 0.1667, 0.8333, 0.1834], ["N", 0.0, 0.0, 0.1834], ["N", 0.1667, 0.3333, 0.1834], ["N", 0.3333, 0.6667, 0.1834], ["N", 0.3333, 0.1667, 0.1834], ["N", 0.5, 0.5, 0.1834], ["N", 0.6667, 0.8333, 0.1834], ["N", 0.5, 0.0, 0.1834], ["N", 0.6667, 0.3333, 0.1834], ["N", 0.8333, 0.6667, 0.1834], ["N", 0.8333, 0.1667, 0.1834], ["Ga", 0.0, 0.5, 0.226], ["Ga", 0.1667, 0.8333, 0.226], ["Ga", 0.0, 0.0, 0.226], ["Ga", 0.1667, 0.3333, 0.226], ["Ga", 0.3333, 0.6667, 0.226], ["Ga", 0.3333, 0.1667, 0.226], ["Ga", 0.5, 0.5, 0.226], ["Ga", 0.6667, 0.8333, 0.226], ["Ga", 0.5, 0.0, 0.226], ["Ga", 0.6667, 0.3333, 0.226], ["Ga", 0.8333, 0.6667, 0.226], ["Ga", 0.8333, 0.1667, 0.226], ["N", 0.1667, 0.6667, 0.2399], ["N", 0.3333, 1.0, 0.2399], ["N", 0.1667, 0.1667, 0.2399], ["N", 0.3333, 0.5, 0.2399], ["N", 0.5, 0.8333, 0.2399], ["N", 0.5, 0.3333, 0.2399], ["N", 0.6667, 0.6667, 0.2399], ["N", 0.8333, 1.0, 0.2399], ["N", 0.6667, 0.1667, 0.2399], ["N", 0.8333, 0.5, 0.2399], ["N", 0.0, 0.8333, 0.2399], ["N", 1.0, 0.3333, 0.2399], ["H", 0.3333, 1.0, 0.2621], ["H", 0.1667, 0.1667, 0.2621], ["H", 0.3333, 0.5, 0.2621], ["H", 0.5, 0.8333, 0.2621], ["H", 0.6667, 0.6667, 0.2621], ["H", 0.6667, 0.1667, 0.2621], ["H", 0.8333, 0.5, 0.2621], ["H", 0.0, 0.8333, 0.2621], ["H", 1.0, 0.3333, 0.2621], ["O", 0.1774, 0.84, 0.653], ["O", 0.9285, 0.2905, 0.6857], ["N", 0.7817, 0.4433, 0.8569], ["O", 0.9355, 0.1656, 0.8006], ["O", 0.6637, 0.4351, 0.8031], ["Ti", 0.7021, 0.5521, 0.8739], ["Ti", 0.7564, 0.302, 0.8827], ["Al", 0.0961, 0.3383, 0.8889], ["O", 0.6437, 0.404, 0.6949], ["O", 0.4599, 0.5307, 0.6962], ["O", 0.3403, 0.2938, 0.8144], ["O", 0.7586, 0.2476, 0.7788], ["Al", 0.5714, 0.1507, 0.7784], ["Ti", 0.2875, 0.1874, 0.9223], ["N", 0.4793, 0.9516, 0.7743], ["Ti", 0.7751, 0.3618, 0.8206], ["O", 0.5783, 0.6, 0.8039], ["Al", 0.1204, 0.4871, 0.8259], ["N", 0.9635, 0.4771, 0.8055], ["O", 0.7252, 0.7002, 0.6972], ["N", 0.1505, 0.3649, 0.9586], ["O", 0.2102, 0.1529, 0.7671], ["O", 0.7363, 0.3356, 0.6449], ["Ti", 0.3103, 0.511, 0.9428], ["O", 0.0196, 0.4834, 0.7516], ["O", 0.6697, 0.6389, 0.9107], ["O", 0.2965, 0.8351, 0.8883], ["O", 0.2801, 0.1769, 0.9605], ["O", 0.9167, 0.0262, 0.6982], ["O", 0.476, 0.5106, 0.9597], ["Ti", 0.7612, 0.3239, 0.6817], ["Al", 0.2933, 0.8165, 0.843], ["Ti", 0.837, 0.0776, 0.8338], ["Al", 0.0888, 0.8721, 0.7323], ["N", 0.688, 0.9029, 0.819], ["Al", 0.5734, 0.1068, 0.8463], ["O", 0.1918, 0.7259, 0.6974], ["O", 0.6203, 0.3533, 0.9639], ["Al", 0.2811, 0.8585, 0.7871], ["O", 0.9812, 0.9409, 0.7493], ["O", 0.9091, 0.0448, 0.8666], ["Ti", 0.6118, 0.9795, 0.6713], ["O", 0.1439, 0.8257, 0.9588], ["Al", 0.1916, 0.6462, 0.8905], ["Ti", 0.7993, 0.588, 0.7129], ["O", 0.0957, 0.3654, 0.8529], ["Ti", 0.8761, 0.8281, 0.6775], ["O", 0.0592, 0.6596, 0.9104], ["Al", 0.0344, 0.6739, 0.6728], ["O", 0.9409, 0.3183, 0.9073], ["N", 0.7518, 0.4506, 0.9126], ["Ti", 0.9491, 0.3086, 0.7794], ["Al", 0.5135, 0.428, 0.8209], ["O", 0.444, 0.6895, 0.7441], ["Ti", 0.5324, 0.8727, 0.7407], ["N", 0.1976, 0.4748, 0.7064], ["Al", 0.0375, 0.0375, 0.8861], ["Ti", 0.0225, 0.3938, 0.7188], ["O", 0.0538, 0.0061, 0.8136], ["Ti", 0.3057, 0.8941, 0.6868], ["O", 0.134, 0.2097, 0.905], ["N", 0.565, 0.1678, 0.8831], ["O", 0.4048, 0.2276, 0.6499], ["O", 0.53, 0.9958, 0.9635], ["Al", 0.9735, 0.319, 0.9452], ["O", 0.1623, 0.4088, 0.7945], ["O", 0.5799, 0.9571, 0.9098], ["Ti", 0.4717, 0.3653, 0.6772], ["Al", 0.7148, 0.5883, 0.7826], ["O", 0.9105, 0.5069, 0.6978], ["Al", 0.3616, 0.5225, 0.7269], ["O", 0.2584, 0.9853, 0.7165], ["O", 0.7172, 0.9499, 0.7419], ["O", 0.7723, 0.7121, 0.8544], ["O", 0.0626, 0.5443, 0.651], ["O", 0.4956, 0.2132, 0.7536], ["Al", 0.2501, 0.3183, 0.7842], ["N", 0.9771, 0.7721, 0.7014], ["O", 0.1907, 0.066, 0.8681], ["Ti", 0.6056, 0.4605, 0.9369], ["O", 0.552, 0.1836, 0.8154], ["Al", 0.7171, 0.7573, 0.8225], ["O", 0.9825, 0.0022, 0.649], ["O", 0.3189, 0.0324, 0.9189], ["N", 0.714, 0.8571, 0.9568], ["O", 0.8022, 0.1079, 0.6476], ["O", 0.4806, 0.9234, 0.8443], ["Ti", 0.2247, 0.0815, 0.8291], ["Al", 0.4491, 0.0004, 0.9005], ["Ti", 0.9626, 0.1506, 0.6671], ["O", 0.9529, 0.4577, 0.9612], ["O", 0.3463, 0.6219, 0.6513], ["N", 0.6439, 0.8287, 0.6558], ["O", 0.3237, 0.7407, 0.8077], ["Al", 0.1824, 0.4921, 0.6667], ["O", 0.4753, 0.8886, 0.7019], ["Al", 0.0041, 0.8868, 0.785], ["O", 0.3308, 0.6618, 0.9604], ["Ti", 0.6648, 0.9929, 0.9436], ["O", 0.442, 0.3453, 0.9154], ["N", 0.2604, 0.9388, 0.8214], ["Ti", 0.1429, 0.8605, 0.9212], ["Ti", 0.902, 0.5564, 0.9352], ["O", 0.8386, 0.7548, 0.7967], ["O", 0.665, 0.1446, 0.693], ["O", 0.2266, 0.5159, 0.9051], ["Al", 0.5131, 0.8678, 0.8088], ["O", 0.9751, 0.2277, 0.7426], ["N", 0.8202, 0.6487, 0.9569], ["Ti", 0.8025, 0.7823, 0.933], ["O", 0.1778, 0.6349, 0.8525], ["O", 0.3608, 0.4014, 0.7531], ["Al", 0.5146, 0.6459, 0.6662], ["O", 0.5284, 0.5121, 0.6471], ["Ti", 0.3455, 0.2129, 0.74], ["Al", 0.8998, 0.0387, 0.7367], ["O", 0.5351, 0.4564, 0.8581], ["N", 0.7707, 0.2024, 0.8455], ["O", 0.8306, 0.1647, 0.9598], ["N", 0.9966, 0.9019, 0.9158], ["N", 0.1043, 0.7945, 0.7688], ["O", 0.8881, 0.6925, 0.6506], ["N", 0.8146, 0.5793, 0.7521], ["Al", 0.9789, 0.5945, 0.771], ["O", 0.334, 0.2615, 0.7029], ["O", 0.1317, 0.3199, 0.6505], ["O", 0.4725, 0.9737, 0.6501]]}, "structure_after_r2scan": {"lattice_angstrom": [[9.567, 5.524, 0.0], [-9.567, 5.524, 0.0], [0.0, 0.0, 45.964]], "sites_fractional": [["Ga", 0.0095, 0.5048, 0.6116], ["Ga", 0.1724, 0.8372, 0.6114], ["Ga", 0.0025, 0.9989, 0.6087], ["Ga", 0.1655, 0.3282, 0.6106], ["Ga", 0.3405, 0.6639, 0.6125], ["Ga", 0.3438, 0.175, 0.6118], ["Ga", 0.5076, 0.5009, 0.6089], ["Ga", 0.6715, 0.8369, 0.6138], ["Ga", 0.4968, 0.9962, 0.6092], ["Ga", 0.6744, 0.3347, 0.6084], ["Ga", 0.8409, 0.6699, 0.6104], ["Ga", 0.8302, 0.1627, 0.6079], ["N", 0.177, 0.6716, 0.5971], ["N", 0.3355, 0.0046, 0.597], ["N", 0.1729, 0.1663, 0.5968], ["N", 0.3344, 0.4954, 0.5971], ["N", 0.5027, 0.8313, 0.5971], ["N", 0.5093, 0.3366, 0.5954], ["N", 0.6741, 0.6722, 0.597], ["N", 0.8345, 0.9978, 0.5953], ["N", 0.6639, 0.162, 0.5955], ["N", 0.8428, 0.5043, 0.5965], ["N", 0.0074, 0.8354, 0.5958], ["N", 0.9998, 0.3338, 0.5969], ["Ga", 0.1687, 0.6678, 0.5547], ["Ga", 0.333, 0.0007, 0.5544], ["Ga", 0.1679, 0.1667, 0.5543], ["Ga", 0.3331, 0.4997, 0.5544], ["Ga", 0.5005, 0.8322, 0.5546], ["Ga", 0.5008, 0.3336, 0.5536], ["Ga", 0.6685, 0.6687, 0.5546], ["Ga", 0.8325, 0.9984, 0.5537], ["Ga", 0.6658, 0.1656, 0.5533], ["Ga", 0.8354, 0.5014, 0.5541], ["Ga", 0.0012, 0.8335, 0.5539], ["Ga", 0.0002, 0.3341, 0.5542], ["N", 0.0, 0.5, 0.54], ["N", 0.1667, 0.8333, 0.54], ["N", 0.0, 0.0, 0.54], ["N", 0.1667, 0.3333, 0.54], ["N", 0.3333, 0.6667, 0.54], ["N", 0.3333, 0.1667, 0.54], ["N", 0.5, 0.5, 0.54], ["N", 0.6667, 0.8333, 0.54], ["N", 0.5, 0.0, 0.54], ["N", 0.6667, 0.3333, 0.54], ["N", 0.8333, 0.6667, 0.54], ["N", 0.8333, 0.1667, 0.54], ["Ga", 0.0, 0.5, 0.4974], ["Ga", 0.1667, 0.8333, 0.4974], ["Ga", 0.0, 0.0, 0.4974], ["Ga", 0.1667, 0.3333, 0.4974], ["Ga", 0.3333, 0.6667, 0.4974], ["Ga", 0.3333, 0.1667, 0.4974], ["Ga", 0.5, 0.5, 0.4974], ["Ga", 0.6667, 0.8333, 0.4974], ["Ga", 0.5, 0.0, 0.4974], ["Ga", 0.6667, 0.3333, 0.4974], ["Ga", 0.8333, 0.6667, 0.4974], ["Ga", 0.8333, 0.1667, 0.4974], ["N", 0.1667, 0.6667, 0.4835], ["N", 0.3333, 1.0, 0.4835], ["N", 0.1667, 0.1667, 0.4835], ["N", 0.3333, 0.5, 0.4835], ["N", 0.5, 0.8333, 0.4835], ["N", 0.5, 0.3333, 0.4835], ["N", 0.6667, 0.6667, 0.4835], ["N", 0.8333, 1.0, 0.4835], ["N", 0.6667, 0.1667, 0.4835], ["N", 0.8333, 0.5, 0.4835], ["N", 0.0, 0.8333, 0.4835], ["N", 1.0, 0.3333, 0.4835], ["Ga", 0.1667, 0.6667, 0.4409], ["Ga", 0.3333, 1.0, 0.4409], ["Ga", 0.1667, 0.1667, 0.4409], ["Ga", 0.3333, 0.5, 0.4409], ["Ga", 0.5, 0.8333, 0.4409], ["Ga", 0.5, 0.3333, 0.4409], ["Ga", 0.6667, 0.6667, 0.4409], ["Ga", 0.8333, 1.0, 0.4409], ["Ga", 0.6667, 0.1667, 0.4409], ["Ga", 0.8333, 0.5, 0.4409], ["Ga", 0.0, 0.8333, 0.4409], ["Ga", 1.0, 0.3333, 0.4409], ["N", 0.0, 0.5, 0.427], ["N", 0.1667, 0.8333, 0.427], ["N", 0.0, 0.0, 0.427], ["N", 0.1667, 0.3333, 0.427], ["N", 0.3333, 0.6667, 0.427], ["N", 0.3333, 0.1667, 0.427], ["N", 0.5, 0.5, 0.427], ["N", 0.6667, 0.8333, 0.427], ["N", 0.5, 0.0, 0.427], ["N", 0.6667, 0.3333, 0.427], ["N", 0.8333, 0.6667, 0.427], ["N", 0.8333, 0.1667, 0.427], ["Ga", 0.0, 0.5, 0.3844], ["Ga", 0.1667, 0.8333, 0.3844], ["Ga", 0.0, 0.0, 0.3844], ["Ga", 0.1667, 0.3333, 0.3844], ["Ga", 0.3333, 0.6667, 0.3844], ["Ga", 0.3333, 0.1667, 0.3844], ["Ga", 0.5, 0.5, 0.3844], ["Ga", 0.6667, 0.8333, 0.3844], ["Ga", 0.5, 0.0, 0.3844], ["Ga", 0.6667, 0.3333, 0.3844], ["Ga", 0.8333, 0.6667, 0.3844], ["Ga", 0.8333, 0.1667, 0.3844], ["N", 0.1667, 0.6667, 0.3705], ["N", 0.3333, 1.0, 0.3705], ["N", 0.1667, 0.1667, 0.3705], ["N", 0.3333, 0.5, 0.3705], ["N", 0.5, 0.8333, 0.3705], ["N", 0.5, 0.3333, 0.3705], ["N", 0.6667, 0.6667, 0.3705], ["N", 0.8333, 1.0, 0.3705], ["N", 0.6667, 0.1667, 0.3705], ["N", 0.8333, 0.5, 0.3705], ["N", 0.0, 0.8333, 0.3705], ["N", 1.0, 0.3333, 0.3705], ["H", 0.3333, 1.0, 0.3483], ["H", 0.1667, 0.1667, 0.3483], ["H", 0.3333, 0.5, 0.3483], ["H", 0.5, 0.8333, 0.3483], ["H", 0.6667, 0.6667, 0.3483], ["H", 0.6667, 0.1667, 0.3483], ["H", 0.8333, 0.5, 0.3483], ["H", 0.0, 0.8333, 0.3483], ["H", 1.0, 0.3333, 0.3483], ["Ga", 0.9933, 0.4958, 0.0011], ["Ga", 0.1629, 0.8321, 0.998], ["Ga", 0.9958, 0.0003, 0.0064], ["Ga", 0.1622, 0.3356, 0.9987], ["Ga", 0.3311, 0.6673, 0.0002], ["Ga", 0.327, 0.1679, 0.9987], ["Ga", 0.4929, 0.499, 1.0], ["Ga", 0.6664, 0.8291, 0.9975], ["Ga", 0.4984, 0.9984, 0.0015], ["Ga", 0.6584, 0.3333, 0.0011], ["Ga", 0.8272, 0.6622, 0.9984], ["Ga", 0.8279, 0.1659, 0.001], ["N", 0.1617, 0.6658, 0.0131], ["N", 0.3289, 0.9998, 0.0124], ["N", 0.1615, 0.1685, 0.0143], ["N", 0.3281, 0.4993, 0.0145], ["N", 0.5005, 0.8308, 0.014], ["N", 0.4899, 0.3315, 0.0147], ["N", 0.6635, 0.6643, 0.0134], ["N", 0.8281, 0.9991, 0.0145], ["N", 0.6636, 0.1689, 0.0145], ["N", 0.8289, 0.4994, 0.0144], ["N", 0.9957, 0.8316, 0.0131], ["N", 0.9947, 0.3309, 0.0146], ["Ga", 0.1664, 0.6665, 0.056], ["Ga", 0.3326, 0.0003, 0.0557], ["Ga", 0.1678, 0.169, 0.0569], ["Ga", 0.3329, 0.4999, 0.0564], ["Ga", 0.5004, 0.8323, 0.0562], ["Ga", 0.4984, 0.3334, 0.0566], ["Ga", 0.6661, 0.6664, 0.0559], ["Ga", 0.8309, 0.9996, 0.0572], ["Ga", 0.6665, 0.1675, 0.0567], ["Ga", 0.8327, 0.5, 0.0565], ["Ga", 0.9994, 0.8313, 0.0566], ["Ga", 0.9999, 0.3331, 0.0566], ["N", 0.0, 0.5, 0.0704], ["N", 0.1667, 0.8333, 0.0704], ["N", 0.0, 0.0, 0.0704], ["N", 0.1667, 0.3333, 0.0704], ["N", 0.3333, 0.6667, 0.0704], ["N", 0.3333, 0.1667, 0.0704], ["N", 0.5, 0.5, 0.0704], ["N", 0.6667, 0.8333, 0.0704], ["N", 0.5, 0.0, 0.0704], ["N", 0.6667, 0.3333, 0.0704], ["N", 0.8333, 0.6667, 0.0704], ["N", 0.8333, 0.1667, 0.0704], ["Ga", 0.0, 0.5, 0.113], ["Ga", 0.1667, 0.8333, 0.113], ["Ga", 0.0, 0.0, 0.113], ["Ga", 0.1667, 0.3333, 0.113], ["Ga", 0.3333, 0.6667, 0.113], ["Ga", 0.3333, 0.1667, 0.113], ["Ga", 0.5, 0.5, 0.113], ["Ga", 0.6667, 0.8333, 0.113], ["Ga", 0.5, 0.0, 0.113], ["Ga", 0.6667, 0.3333, 0.113], ["Ga", 0.8333, 0.6667, 0.113], ["Ga", 0.8333, 0.1667, 0.113], ["N", 0.1667, 0.6667, 0.1269], ["N", 0.3333, 1.0, 0.1269], ["N", 0.1667, 0.1667, 0.1269], ["N", 0.3333, 0.5, 0.1269], ["N", 0.5, 0.8333, 0.1269], ["N", 0.5, 0.3333, 0.1269], ["N", 0.6667, 0.6667, 0.1269], ["N", 0.8333, 1.0, 0.1269], ["N", 0.6667, 0.1667, 0.1269], ["N", 0.8333, 0.5, 0.1269], ["N", 0.0, 0.8333, 0.1269], ["N", 1.0, 0.3333, 0.1269], ["Ga", 0.1667, 0.6667, 0.1695], ["Ga", 0.3333, 1.0, 0.1695], ["Ga", 0.1667, 0.1667, 0.1695], ["Ga", 0.3333, 0.5, 0.1695], ["Ga", 0.5, 0.8333, 0.1695], ["Ga", 0.5, 0.3333, 0.1695], ["Ga", 0.6667, 0.6667, 0.1695], ["Ga", 0.8333, 1.0, 0.1695], ["Ga", 0.6667, 0.1667, 0.1695], ["Ga", 0.8333, 0.5, 0.1695], ["Ga", 0.0, 0.8333, 0.1695], ["Ga", 1.0, 0.3333, 0.1695], ["N", 0.0, 0.5, 0.1834], ["N", 0.1667, 0.8333, 0.1834], ["N", 0.0, 0.0, 0.1834], ["N", 0.1667, 0.3333, 0.1834], ["N", 0.3333, 0.6667, 0.1834], ["N", 0.3333, 0.1667, 0.1834], ["N", 0.5, 0.5, 0.1834], ["N", 0.6667, 0.8333, 0.1834], ["N", 0.5, 0.0, 0.1834], ["N", 0.6667, 0.3333, 0.1834], ["N", 0.8333, 0.6667, 0.1834], ["N", 0.8333, 0.1667, 0.1834], ["Ga", 0.0, 0.5, 0.226], ["Ga", 0.1667, 0.8333, 0.226], ["Ga", 0.0, 0.0, 0.226], ["Ga", 0.1667, 0.3333, 0.226], ["Ga", 0.3333, 0.6667, 0.226], ["Ga", 0.3333, 0.1667, 0.226], ["Ga", 0.5, 0.5, 0.226], ["Ga", 0.6667, 0.8333, 0.226], ["Ga", 0.5, 0.0, 0.226], ["Ga", 0.6667, 0.3333, 0.226], ["Ga", 0.8333, 0.6667, 0.226], ["Ga", 0.8333, 0.1667, 0.226], ["N", 0.1667, 0.6667, 0.2399], ["N", 0.3333, 1.0, 0.2399], ["N", 0.1667, 0.1667, 0.2399], ["N", 0.3333, 0.5, 0.2399], ["N", 0.5, 0.8333, 0.2399], ["N", 0.5, 0.3333, 0.2399], ["N", 0.6667, 0.6667, 0.2399], ["N", 0.8333, 1.0, 0.2399], ["N", 0.6667, 0.1667, 0.2399], ["N", 0.8333, 0.5, 0.2399], ["N", 0.0, 0.8333, 0.2399], ["N", 1.0, 0.3333, 0.2399], ["H", 0.3333, 1.0, 0.2621], ["H", 0.1667, 0.1667, 0.2621], ["H", 0.3333, 0.5, 0.2621], ["H", 0.5, 0.8333, 0.2621], ["H", 0.6667, 0.6667, 0.2621], ["H", 0.6667, 0.1667, 0.2621], ["H", 0.8333, 0.5, 0.2621], ["H", 0.0, 0.8333, 0.2621], ["H", 1.0, 0.3333, 0.2621], ["O", 0.1767, 0.8423, 0.6522], ["O", 0.9286, 0.2908, 0.6875], ["N", 0.7892, 0.438, 0.8573], ["O", 0.9389, 0.1605, 0.8026], ["O", 0.6667, 0.4305, 0.8034], ["Ti", 0.7089, 0.5477, 0.8738], ["Ti", 0.7601, 0.2928, 0.8826], ["Al", 0.0979, 0.3326, 0.8888], ["O", 0.6328, 0.3934, 0.6961], ["O", 0.4603, 0.5215, 0.6978], ["O", 0.3418, 0.29, 0.8154], ["O", 0.7567, 0.2348, 0.7799], ["Al", 0.5698, 0.1433, 0.7793], ["Ti", 0.2884, 0.1822, 0.9222], ["N", 0.4809, 0.9463, 0.7743], ["Ti", 0.7757, 0.3565, 0.8206], ["O", 0.5802, 0.5941, 0.8046], ["Al", 0.1199, 0.4844, 0.8257], ["N", 0.9625, 0.4696, 0.8043], ["O", 0.713, 0.6935, 0.6941], ["N", 0.1514, 0.3618, 0.9583], ["O", 0.2149, 0.1593, 0.7674], ["O", 0.7256, 0.3292, 0.646], ["Ti", 0.3111, 0.5078, 0.9424], ["O", 0.9971, 0.4579, 0.7492], ["O", 0.6707, 0.6348, 0.9104], ["O", 0.298, 0.8293, 0.8893], ["O", 0.2772, 0.1704, 0.9606], ["O", 0.9203, 0.0182, 0.6985], ["O", 0.4758, 0.5067, 0.9596], ["Ti", 0.7561, 0.3211, 0.6826], ["Al", 0.2936, 0.8106, 0.8419], ["Ti", 0.8343, 0.0692, 0.8345], ["Al", 0.0877, 0.8627, 0.731], ["N", 0.6889, 0.8966, 0.8191], ["Al", 0.5721, 0.1009, 0.8469], ["O", 0.1919, 0.7053, 0.6925], ["O", 0.62, 0.3467, 0.9632], ["Al", 0.2816, 0.848, 0.7857], ["O", 0.988, 0.9334, 0.7498], ["O", 0.9095, 0.0383, 0.8671], ["Ti", 0.6166, 0.9793, 0.6711], ["O", 0.1394, 0.8149, 0.9584], ["Al", 0.1913, 0.6413, 0.8901], ["Ti", 0.7912, 0.5848, 0.7117], ["O", 0.0973, 0.365, 0.853], ["Ti", 0.8756, 0.8359, 0.6764], ["O", 0.0585, 0.6536, 0.9098], ["Al", 0.0224, 0.6746, 0.671], ["O", 0.9426, 0.3112, 0.9073], ["N", 0.7561, 0.4526, 0.9125], ["Ti", 0.946, 0.2977, 0.7803], ["Al", 0.5162, 0.4224, 0.8215], ["O", 0.451, 0.6918, 0.7447], ["Ti", 0.5383, 0.874, 0.7403], ["N", 0.2048, 0.4738, 0.708], ["Al", 0.0388, 0.0294, 0.8856], ["Ti", 0.0298, 0.366, 0.7202], ["O", 0.0572, 0.9992, 0.8125], ["Ti", 0.3092, 0.8868, 0.6839], ["O", 0.1368, 0.2033, 0.9041], ["N", 0.5676, 0.1622, 0.8838], ["O", 0.395, 0.2229, 0.6501], ["O", 0.5302, 0.9946, 0.963], ["Al", 0.9738, 0.316, 0.9451], ["O", 0.162, 0.4072, 0.7946], ["O", 0.5814, 0.9485, 0.9098], ["Ti", 0.4629, 0.3566, 0.6779], ["Al", 0.7148, 0.5823, 0.7824], ["O", 0.8972, 0.5133, 0.6943], ["Al", 0.3674, 0.5243, 0.7282], ["O", 0.2553, 0.9578, 0.7132], ["O", 0.7224, 0.9449, 0.7422], ["O", 0.7781, 0.708, 0.8545], ["O", 0.0612, 0.5476, 0.6507], ["O", 0.4987, 0.2107, 0.7549], ["Al", 0.2517, 0.3183, 0.786], ["N", 0.9713, 0.7714, 0.7005], ["O", 0.1882, 0.0506, 0.8676], ["Ti", 0.6057, 0.4559, 0.9366], ["O", 0.5528, 0.1799, 0.8163], ["Al", 0.7202, 0.7516, 0.8226], ["O", 0.9746, 0.9928, 0.6484], ["O", 0.3201, 0.0275, 0.9191], ["N", 0.7156, 0.8552, 0.9569], ["O", 0.802, 0.1125, 0.6475], ["O", 0.4801, 0.9184, 0.8442], ["Ti", 0.225, 0.0714, 0.8285], ["Al", 0.4505, 0.9945, 0.901], ["Ti", 0.9639, 0.1504, 0.6666], ["O", 0.9526, 0.454, 0.961], ["O", 0.3569, 0.6351, 0.6527], ["N", 0.6572, 0.8339, 0.6559], ["O", 0.3255, 0.7341, 0.8075], ["Al", 0.2042, 0.5646, 0.674], ["O", 0.4772, 0.8813, 0.7013], ["Al", 0.0076, 0.8736, 0.785], ["O", 0.3324, 0.6588, 0.9602], ["Ti", 0.6653, 0.9893, 0.9435], ["O", 0.4411, 0.342, 0.9156], ["N", 0.2593, 0.9301, 0.8198], ["Ti", 0.1442, 0.8545, 0.9207], ["Ti", 0.9037, 0.5562, 0.9352], ["O", 0.8405, 0.7466, 0.7969], ["O", 0.667, 0.1389, 0.694], ["O", 0.2272, 0.5113, 0.9051], ["Al", 0.5143, 0.8615, 0.8086], ["O", 0.9858, 0.211, 0.7452], ["N", 0.8167, 0.6444, 0.9569], ["Ti", 0.8004, 0.776, 0.9327], ["O", 0.1758, 0.6322, 0.8522], ["O", 0.3729, 0.4116, 0.7559], ["Al", 0.551, 0.6513, 0.6707], ["O", 0.5339, 0.5103, 0.6484], ["Ti", 0.3595, 0.2354, 0.7429], ["Al", 0.9046, 0.0261, 0.7369], ["O", 0.5408, 0.4495, 0.8587], ["N", 0.7691, 0.1955, 0.846], ["O", 0.8321, 0.1619, 0.9599], ["N", 0.9963, 0.893, 0.9156], ["N", 0.1049, 0.7812, 0.7672], ["O", 0.8869, 0.6961, 0.6495], ["N", 0.8098, 0.5726, 0.7511], ["Al", 0.9734, 0.5811, 0.7687], ["O", 0.3292, 0.249, 0.705], ["O", 0.1185, 0.2863, 0.6496], ["O", 0.4735, 0.9735, 0.6503]]}, "definitions": "The barrier for holes is the channel's valence edge less the insulator's, and that for electrons is the insulator's conduction edge less the channel's. By our own rule, the glass's valence edge passes over one filled level for every 20 anions, which in oxides usually puts it 0.2 to 0.7 eV under the highest, and with nitrogen can put it further. Its conduction edge passes over up to as many empty levels that are spread over fewer than ten atoms.", "run_times": ["r²SCAN and HSE06 on the channel's crystal (4 atoms): 11 s on 16 vCPUs (Intel Xeon).", "melt, quench and vibrations of the glass with PET-MAD, 6 runs (114 atoms): 3,258 to 14,313 s each on 4 vCPUs (AMD EPYC).", "r²SCAN relaxation of the glass in the DFT code, 6 runs (114 atoms): 210 to 437 s each on 16 vCPUs (AMD EPYC, Intel Xeon).", "levels of the glass in the DFT code, once with HSE06 and twice with dielectric-dependent PBE0, 6 runs (114 atoms): 281 to 452 s each on 16 vCPUs (AMD EPYC, Intel Xeon).", "melt and quench of the insulator on the channel with PET-MAD, 10 runs (295 atoms): 728 to 14,176 s each on 16 vCPUs (AMD EPYC, Intel Xeon).", "r²SCAN relaxation of the stack in the DFT code, 10 runs (385 atoms): 306 to 834 s each on 16 vCPUs (AMD EPYC, Intel Xeon)."]}